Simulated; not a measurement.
{"formula": "Ta4Co3", "space_group": "P6/mmm", "property": "relaxed structure and formation energy", "method": {"name": "r²SCAN", "program": "dft", "known_error": "On magnetic metals in our tests, it missed measured formation enthalpies by 0.08 eV per atom and volumes by 2% on average. Its competing phases and elements may have used any of our builds. Put on one zero, their energies agreed within 0.13 meV per atom in nine of ten, but about one magnetic run in fifty ended in another state."}, "notes": ["A learned potential took the relaxation's first steps, and DFT finished it. No distortion of lower symmetry was looked for, except any that an order of spins or orbitals brings, so the crystal may be unstable against one.", "The values with spin–orbit coupling rest on a further run, with no atom moved and the spins started along c. All the others leave it out.", "The hull is built from a list of measured and predicted phases of these elements, in the same method. Most of those were relaxed by a learned potential and then loosely by DFT, which in a few left the potential's cell as it was.", "In our tests the cohesive energies of 22 transition metals missed by 0.4 eV per atom on average, and a compound carries its elements' errors in proportion.", "The states at the Fermi level are averaged over about 0.1 eV.", "A label such as Ta1 counts that element's sites, in the structure's order.", "The formation energy is relative to bcc Ta and ferromagnetic fcc Co (lower in r²SCAN than its usual form).", "Our list of phases has no other structure of this formula, so none was compared.", "r²SCAN puts the magnetic metals Cr, Fe and Co too low in energy beside many of their compounds, so one that has been made can seem unstable, most of all where that element is among its competing phases. In our tests, the formation energies of CoSb, Co₂P, Zr₂Co, HfCo₂, FeGe, FeSi and Cr₃Si lay about 0.1 to 0.2 eV per atom above measured ones, but those of Pt's alloys with Cr or Fe (CrPt₃, FePt, FePt₃ and Fe₃Pt) lay about as far below.", "r²SCAN can give a metal moments that are too large, or that the real one lacks, and can choose the wrong order."], "structure": {"cell": {"a": 4.843, "c": 5.028}, "sites": [["Ta", "2c", "1/3", "2/3", 0], ["Ta", "2e", 0, 0, 0.2506], ["Co", "3g", 0.5, 0, 0.5]], "relaxed_in": "r²SCAN", "before_relaxation": {"source": "a calculated one from the Alexandria database", "space_group": "P6/mmm", "cell": {"a": 4.89, "c": 4.969}, "sites": [["Ta", "2c", "1/3", "2/3", 0], ["Ta", "2e", 0, 0, 0.2513], ["Co", "3g", 0.5, 0, 0.5]]}}, "values": {"formation_energy_eV_per_atom": -0.096, "energy_above_hull_meV_per_atom": 100, "cohesive_energy_eV_per_atom": 6.67, "band_gap_eV": 0.0, "states_at_fermi_level_per_eV_per_atom": 1.01, "unenhanced_sommerfeld_coefficient_mJ_per_K2_per_mol_of_atoms": 2.37, "density_g_per_cm3": 14.64, "volume_Å3_per_atom": 14.59, "magnetic_order": "antiferromagnetic", "kind_of_order_is_decided_in_this_method": true, "net_moment_μB_per_formula_unit": 0.0, "formation_energy_with_spin_orbit_eV_per_atom": -0.1, "band_gap_with_spin_orbit_eV": 0.0, "states_at_fermi_level_with_spin_orbit_per_eV_per_atom": 0.98, "dimensions_of_bonding": 3, "is_polar": false, "nearest_neighbours_Å": {"Co–Co": 2.42, "Ta–Ta": 2.51}, "neighbours": {"Ta1": "9 Ta (3 at 2.80 and 6 at 3.07 Å) and 6 Co at 2.88 Å", "Ta2": "8 Ta (1 at 2.51, 1 at 2.52 and 6 at 3.07 Å) and 6 Co at 2.73 Å", "Co": "4 Co at 2.42 Å and 8 Ta (4 at 2.73 and 4 at 2.88 Å) [icosahedron]"}, "lowest_mixture_of_other_formulas": [{"formula": "TaCo", "space_group": "Pm-3m", "share_of_atoms": 0.571, "formation_energy_eV_per_atom": -0.207, "structure_is_from": "the Materials Project"}, {"formula": "Ta2Co", "space_group": "I4/mcm", "share_of_atoms": 0.429, "formation_energy_eV_per_atom": -0.18, "structure_is_from": "the Materials Project"}], "energy_above_that_mixture_meV_per_atom": 100}, "run_times": {"relaxation_and_ground_state": ["The learned potential PET-OMat, first guess at the structure, which DFT may not use (7 atoms): 7 s on 4 vCPUs (AMD EPYC).", "r²SCAN single point, 15 runs: from 4 s (7 atoms, 448 k-points, light settings) to 2.9 min (14 atoms, 500 k-points, spin-polarised) on 4 vCPUs, summing to 13 min.", "r²SCAN single point (14 atoms, 500 k-points, spin-polarised): 18 s on 16 vCPUs (AMD EPYC).", "r²SCAN relaxation, 4 runs (7 atoms): from 8 s (8×8×8 k-mesh, 5 steps) to 43 s (10×10×10 k-mesh, spin-polarised, 4 steps) on 4 vCPUs, summing to 98 s.", "r²SCAN relaxation, 2 runs (14 atoms, spin-polarised): 4 s (256 k-points, 5 steps) and 5 s (192 k-points, 7 steps) on one H100 GPU.", "r²SCAN relaxation, 2 runs (14 atoms, 500 k-points, spin-polarised, 4 steps): 26 to 69 s each on 16 vCPUs (Intel Xeon).", "r²SCAN single point with band energies (14 atoms, 500 k-points, bands at 114 k-points, spin-polarised): 3 s on one H100 GPU.", "r²SCAN single point with density of states (14 atoms, 108 k-points, 864-point k-mesh for the density of states, spin-polarised): 43 s on 4 vCPUs (Intel Xeon Platinum 8488C).", "r²SCAN+SOC single point with density of states (14 atoms, 108 k-points, 864-point k-mesh for the density of states): 5.8 min on 16 vCPUs (AMD EPYC).", "Together these used 3.1 vCPU-hours and 13 s of an H100."]}}